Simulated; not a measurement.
{"formula": "Ta3N5", "space_group": "Cmcm", "property": "relaxed structure and ground state", "method": {"name": "PBE", "program": "VASP 6.6.1", "in_general": "The crystal is relaxed with density functional theory in VASP, a plane-wave PAW code, using PBE, a GGA functional, with spin. DFT starts from a learned potential's guess (PET-MAD or PET-OMat) where that lies near the starting structure, and from the starting structure too where the guess goes far. A few collinear magnetic orders are tried wherever a moment survives, and the relaxation keeps the starting symmetry unless such an order lowers it. All this is at 0 K, for perfectly ordered crystals, without zero-point energy, spin–orbit coupling, a Hubbard U or long-range dispersion forces. VASP gives the energies, forces and stresses, and our own optimiser moves the atoms and the cell, with the stress corrected for the finite cutoff."}, "structure": {"cell": {"a": 3.902, "b": 10.31, "c": 10.344}, "sites": [["Ta", "4c", 0, 0.1977, 0.25], ["Ta", "8f", 0, 0.1334, 0.5596], ["N", "4c", 0, 0.7633, 0.25], ["N", "8f", 0, 0.047, 0.1192], ["N", "8f", 0, 0.3085, 0.074]], "relaxed_in": "PBE", "starting_structure": "a measured one from the Crystallography Open Database", "before_relaxation": {"space_group": "Cmcm", "cell": {"a": 3.886, "b": 10.212, "c": 10.262}, "sites": [["Ta", "4c", 0, 0.1971, 0.25], ["Ta", "8f", 0, 0.1346, 0.5591], ["N", "4c", 0, 0.7632, 0.25], ["N", "8f", 0, 0.047, 0.1195], ["N", "8f", 0, 0.3086, 0.0738]]}}, "values": {"volume_Å3_per_atom": 13.0, "density_g_per_cm3": 9.78, "formation_energy_eV_per_atom": -1.039, "band_gap_eV": 1.24, "least_direct_gap_eV": 1.48, "magnetic_order": "none"}, "measured": ["Measured at 16 K: a = 3.886 Å, b = 10.212 Å and c = 10.262 Å (Acta Crystallographica C 47, 2291, 1991; COD 1005006). The relaxed volume is 2.2% larger. In the measured cell, the relaxed fractional coordinates put every atom within 0.02 Å of its measured place."], "notes_on_the_results": {"notes": ["Relaxed Ta₃N₅: space group Cmcm, 16 atoms in the primitive cell, 13.00 Å³ per atom, 9.78 g/cm³", "Neighbours: Ta1 has 6 N (2 at 2.06, 2 at 2.07 and 2 at 2.15 Å) and 6 Ta at 3.27 Å. Ta2 has 6 N at 1.96 to 2.27 Å and 6 Ta (1 at 3.01, 3 at 3.27 and 2 at 3.33 Å). N1 has 4 Ta (2 at 2.07 and 2 at 2.24 Å). N2 has 3 Ta (1 at 1.96, 1 at 2.05 and 1 at 2.06 Å). N3 has 4 Ta (2 at 2.05, 1 at 2.15 and 1 at 2.27 Å).", "Formation energy: −1.039 eV per atom, from bcc Ta (space group Im-3m) and N₂ molecules.", "Magnetism: no moments survive from a start with parallel spins.", "Band gap (PBE): 1.24 eV, indirect, from a point near k = (0.29, 0, 0) to the zone-boundary point k = (0, 1, 0). The least direct gap is 1.48 eV, at a point near k = (0, 0.5, 0). Here k is in the reciprocal axes of the conventional cell."]}, "run_times": {"this_calculation": ["VASP, PBE single point, 2 runs (16 atoms): 43 s (96 k-points) and 57 s (24 k-points, spin-polarised, light settings) on 32 vCPUs.", "The learned potential PET-OMat, finite-difference Hessian to precondition DFT's relaxation (16 atoms): 5 s on 4 vCPUs (AMD EPYC).", "VASP, PBE relaxation (16 atoms, 24 k-points, 3 steps): 62 s on 32 vCPUs (Intel Xeon).", "VASP, PBE single point with band energies (16 atoms, 48 k-points, bands at 117 k-points): 1.7 min on 32 vCPUs (Intel Xeon).", "Together these used 2.3 vCPU-hours."]}}